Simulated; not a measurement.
{"formula": "AlBS3", "space_group": "Cmc2_1", "property": "relaxed structure and formation energy", "method": {"name": "r²SCAN+rVV10", "program": "dft", "known_error": "On layered crystals in our tests, it missed measured formation enthalpies by 0.08 eV per atom and volumes by 1.9% on average. Its competing phases and elements may have used one too. Put on one zero, their energies agreed within 0.13 meV per atom in nine of ten, but about one magnetic run in fifty ended in another state."}, "notes": ["The hull is built from a list of measured and predicted phases of these elements, in the same method. Most of those were relaxed by a learned potential and then loosely by DFT, which in a few left the potential's cell as it was.", "A label such as S1 counts that element's sites, in the structure's order.", "The formation energy is relative to fcc Al, α-rhombohedral B and orthorhombic S₈.", "The gap in r²SCAN+rVV10 is typically 20 to 30% too narrow, by our tests."], "structure": {"cell": {"a": 3.3, "b": 18.433, "c": 5.489}, "sites": [["Al", "4a", 0, 0.1697, 0], ["B", "4a", 0, 0.3781, 0.0597], ["S", "4a", 0, 0.0739, 0.6961], ["S", "4a", 0, 0.2833, 0.2223], ["S", "4a", 0, 0.388, 0.7194]], "relaxed_in": "r²SCAN+rVV10", "before_relaxation": {"source": "a calculated one from the Alexandria database", "space_group": "Cmc2_1", "cell": {"a": 3.314, "b": 20.438, "c": 5.524}, "sites": [["Al", "4a", 0, 0.1768, 0], ["B", "4a", 0, 0.3661, 0.0599], ["S", "4a", 0, 0.0902, 0.6949], ["S", "4a", 0, 0.2807, 0.2216], ["S", "4a", 0, 0.3758, 0.7205]]}}, "values": {"formation_energy_eV_per_atom": -0.832, "energy_above_hull_meV_per_atom": 38, "cohesive_energy_eV_per_atom": 4.69, "band_gap_eV": 2.54, "gap_is_direct": true, "least_direct_gap_eV": 2.54, "density_g_per_cm3": 2.66, "volume_Å3_per_atom": 16.7, "magnetic_order": "none", "dimensions_of_bonding": 2, "is_polar": true, "nearest_neighbours_Å": {"B–S": 1.88, "Al–S": 2.3}, "neighbours": {"Al": "6 S at 2.30 to 2.43 Å [AlS₆ octahedron, angles 80 to 98°]", "B": "4 S (1 at 1.88, 1 at 1.96 and 2 at 2.02 Å)", "S1": "2 B at 2.02 Å (110° apart) and 1 Al at 2.43 Å", "S2": "1 B at 1.96 Å and 3 Al (2 at 2.41 and 1 at 2.42 Å)", "S3": "1 B at 1.88 Å and 2 Al at 2.30 Å"}, "shortest_distances_of_other_pairs_Å": {"Al–Al": 3.3}, "lowest_mixture_of_other_formulas": [{"formula": "Al2S3", "space_group": "I4_1/amd", "share_of_atoms": 0.5, "formation_energy_eV_per_atom": -1.26, "structure_is_from": "the Materials Project"}, {"formula": "B2S3", "space_group": "P2_1/c", "share_of_atoms": 0.5, "formation_energy_eV_per_atom": -0.479, "structure_is_from": "Alexandria"}], "energy_above_that_mixture_meV_per_atom": 38}, "notes_on_the_results": {"notes": ["DFT reaches this structure both by itself and after a learned potential has taken the relaxation's first steps. No distortion of lower symmetry was looked for, except any that an order of spins or orbitals brings, so the crystal may be unstable against one.", "Through its 6 S, Al shares edges with 2 Al and 2 B, and corners with 4 Al (Al–S–Al 129°) and 3 B. Through its 4 S, B shares edges with 2 Al, and corners with 3 Al and 2 B (B–S–B 110°).", "The strongest bonds, judged by their lengths, form layers, and the shortest contact between those is S–S at 3.80 Å.", "Another structure of this formula, one built by analogy with a form of TlBS₃, in space group P2_1/c, lies 109 meV per atom above the crystal.", "No moments survive from a start with parallel spins.", "The band gap is direct, at Γ."]}, "run_times": {"relaxation_and_ground_state": ["The learned potential PET-MAD, first guess at the structure, which DFT may not use (10 atoms): 19 s on 4 vCPUs (AMD EPYC).", "r²SCAN+rVV10 single point, 2 runs (10 atoms, 60 k-points, spin-polarised): 12 to 13 s each on 4 vCPUs (AMD EPYC).", "r²SCAN+rVV10 relaxation, 3 runs (10 atoms): from 7 s (36 k-points, 2 steps) to 15 s (60 k-points, 8 steps) on 4 vCPUs (AMD EPYC), summing to 34 s.", "r²SCAN+rVV10 relaxation (10 atoms, 288 k-points, 2 steps): 9 s on 16 vCPUs (AMD EPYC).", "r²SCAN+rVV10 single point with band energies (10 atoms, 60 k-points, bands at 102 k-points): 10 s on 16 vCPUs (AMD EPYC).", "r²SCAN+rVV10 single point with band energies (10 atoms, 60 k-points, bands at 5 k-points): 7 s on 4 vCPUs (AMD EPYC).", "Together these used 11 vCPU-minutes."]}}